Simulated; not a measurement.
{"formula": "C6H4O4N2·2H2O", "space_group": "P-1", "property": "relaxed structure and formation energy", "method": {"name": "r²SCAN+rVV10", "program": "dft", "known_error": "On molecular and organic crystals with hydrogen in our tests, none with a Hubbard U, it put 14 formation energies 0.1 eV per atom below their measured enthalpies, and made volumes 5% too small, on average. Its competing phases and elements may have used any of our builds. Put on one zero, their energies agreed within 0.13 meV per atom in nine of ten, but about one magnetic run in fifty ended in another state."}, "notes": ["The hull is built from a list of measured and predicted phases of these elements, in the same method. Most of those were relaxed by a learned potential and then loosely by DFT, which in a few left the potential's cell as it was.", "The formation energy leaves out zero-point energy, which matters with so much hydrogen.", "The cohesive energy is relative to free atoms, and not to free molecules.", "An organic compound can lie far above the hull and still keep, since its bonds change only over high barriers.", "A label such as C1 counts that element's sites, in the structure's order.", "The formation energy is relative to graphite, H₂ molecules, O₂ molecules and N₂ molecules.", "In a crystal of molecules, the gap in r²SCAN+rVV10 was typically 35 to 45% narrower than by G₀W₀ in our tests."], "values": {"formation_energy_eV_per_atom": -0.653, "energy_above_hull_meV_per_atom": 164, "cohesive_energy_eV_per_atom": 4.82, "band_gap_eV": 2.7, "gap_is_direct": false, "least_direct_gap_eV": 2.78, "density_g_per_cm3": 1.82, "volume_Å3_per_atom": 8.47, "magnetic_order": "none", "dimensions_of_bonding": 0, "is_polar": false, "nearest_neighbours_Å": {"H–O": 0.97, "C–H": 1.08, "C–O": 1.23, "C–N": 1.33}, "neighbours": {"C1": "1 N at 1.33 Å and 2 C at 1.39 and 1.49 Å", "C2": "1 H at 1.08 Å, 1 N at 1.33 Å and 1 C at 1.39 Å (N–C–C 121°)", "C3": "2 O at 1.23 and 1.30 Å (126° apart) and 1 C at 1.49 Å", "H1": "1 O at 0.99 Å, facing 1 N at 1.81 Å (O–H···N 168°)", "H2": "1 O at 1.04 Å, facing 1 O at 1.47 Å (O–H···O 170°)", "H3": "1 C at 1.08 Å", "H4": "1 O at 0.97 Å, facing 1 O at 1.82 Å (O–H···O 156°)", "O1": "1 H at 1.04 Å and 1 C at 1.30 Å", "O2": "2 H at 0.97 and 0.99 Å (106° apart)", "O3": "1 C at 1.23 Å", "N": "2 C at 1.33 Å (118° apart)"}, "lowest_mixture_of_other_formulas": [{"formula": "NH4HCO3", "space_group": "Pccn", "share_of_atoms": 0.682, "formation_energy_eV_per_atom": -0.965, "structure_is_from": "the Materials Project"}, {"formula": "C", "share_of_atoms": 0.159}, {"formula": "C3H3O3N3", "space_group": "C2/c", "share_of_atoms": 0.091, "formation_energy_eV_per_atom": -0.711, "structure_is_from": "the Materials Project"}, {"formula": "CO2", "space_group": "Pa-3", "share_of_atoms": 0.068, "formation_energy_eV_per_atom": -1.384, "structure_is_from": "the Materials Project"}], "energy_above_that_mixture_meV_per_atom": 164}, "measured": ["Measured at 293 K: a = 6.960 Å, b = 7.138 Å, c = 9.323 Å, α = 92.72°, β = 105.18° and γ = 110.87° (Tang et al., Dalton transactions, 2018; COD 7046930). The relaxed volume is 9.7% smaller. The relaxed crystal is more symmetric than the measured one: its cell's shape differs by strains of up to 4.2%, and its atoms are displaced by up to 0.28 Å. The measured crystal has twice as many atoms in its primitive cell.", "Measured: volume 9.38 Å³/atom (293 K, diffraction)."], "structure": {"cell": {"a": 6.524, "b": 5.063, "c": 6.767, "alpha": 100.7, "beta": 118.34, "gamma": 98.13}, "sites": [["C", "2i", 0.1072, 0.9846, 0.2191], ["C", "2i", 0.1966, 0.2057, 0.1611], ["C", "2i", 0.2308, 0.9726, 0.4669], ["H", "2i", 0.2229, 0.5166, 0.8902], ["H", "2i", 0.2323, 0.7352, 0.6634], ["H", "2i", 0.3563, 0.3716, 0.2919], ["H", "2i", 0.4461, 0.7737, 0.0572], ["O", "2i", 0.1476, 0.7381, 0.4903], ["O", "2i", 0.311, 0.696, 0.8962], ["O", "2i", 0.3934, 0.1699, 0.6267], ["N", "2i", 0.0887, 0.2196, 0.9419]], "relaxed_in": "r²SCAN+rVV10", "before_relaxation": {"source": "a measured one from the Crystallography Open Database", "space_group": "P-1", "cell": {"a": 6.96, "b": 7.138, "c": 9.323, "alpha": 92.72, "beta": 105.18, "gamma": 110.87}, "sites": [["C", "2i", 0.239, 0.4319, 0.2711], ["C", "2i", 0.241, 0.4703, 0.0056], ["C", "2i", 0.2459, 0.3515, 0.1346], ["C", "2i", 0.2541, 0.1472, 0.3656], ["C", "2i", 0.2592, 0.0294, 0.4947], ["C", "2i", 0.2603, 0.0677, 0.2287], ["H", "2i", 0.22, 0.467, 0.579], ["H", "2i", 0.22, 0.637, 0.621], ["H", "2i", 0.2279, 0.4413, 0.815], ["H", "2i", 0.2314, 0.5591, 0.2814], ["H", "2i", 0.264, 0.043, 0.918], ["H", "2i", 0.2674, 0.9404, 0.2177], ["H", "2i", 0.268, 0.853, 0.872], ["H", "2i", 0.2713, 0.058, 0.685], ["O", "2i", 0.2306, 0.3704, 0.8816], ["O", "2i", 0.2327, 0.5434, 0.6523], ["O", "2i", 0.2453, 0.6417, 0.0209], ["O", "2i", 0.2539, 0.858, 0.4792], ["O", "2i", 0.2676, 0.9568, 0.8484], ["O", "2i", 0.2689, 0.129, 0.6185], ["N", "2i", 0.2431, 0.3304, 0.3878], ["N", "2i", 0.2562, 0.1699, 0.1128]]}}, "notes_on_the_results": {"notes": ["DFT reaches this structure both by itself and after a learned potential has taken the relaxation's first steps. No distortion of lower symmetry was looked for, except any that an order of spins or orbitals brings, so the crystal may be unstable against one.", "Its volume ends 10% smaller than in the measured structure from which it began. The calculation leaves out thermal and zero-point expansion.", "The crystal's relaxation began in space group P-1 with 44 atoms in the primitive cell, and ended within 0.03 Å of a smaller cell in that group.", "The strongest bonds, judged by their lengths, form separate C₆H₄O₄N₂ and H₂O groups, and the shortest contact between those is H–O at 1.47 Å. Between atoms other than H it is O–O at 2.50 Å.", "Another structure of this formula, a measured one (COD 1506837) in space group C2/c, made of separate C₆H₄O₄N₂ and H₂O groups whose atoms are bonded differently, lies 16 meV per atom above the crystal.", "No moments survive from a start with parallel spins.", "The band gap is indirect, from the zone-boundary point k = (0.5, −0.5, 0) to the zone-boundary point k = (0, 0.5, 0). The least direct gap lies at a point near k = (−0.07, 0.21, 0.04). Here k is in the reciprocal axes of the conventional cell."]}, "run_times": {"relaxation_and_ground_state": ["The learned potential PET-MAD, first guess at the structure, which DFT may not use (44 atoms): 21 s on 4 vCPUs (Intel Xeon).", "r²SCAN+rVV10 single point, 3 runs (spin-polarised): from 11 s (22 atoms, 60 k-points) to 21 s (44 atoms, 24 k-points) on 16 vCPUs (Intel Xeon), summing to 48 s.", "r²SCAN+rVV10 relaxation, 7 runs: from 3 s (22 atoms, 60 k-points, 2 steps) to 34 s (44 atoms, 24 k-points, 13 steps) on 16 vCPUs, summing to 96 s.", "r²SCAN+rVV10 single point with band energies, 2 runs (22 atoms, 60 k-points): 6 s (bands at 37 k-points) and 10 s (bands at 150 k-points) on 16 vCPUs (Intel Xeon).", "Together these used 44 vCPU-minutes."]}}